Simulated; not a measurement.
{"formula": "CsK2PuCl6", "space_group": "R3", "property": "refractive index and optical absorption", "method": {"name": "r²SCAN+rVV10 by independent particles, moved to HSE06's gap, without excitons, local fields, phonons or spin–orbit coupling", "program": "dft", "known_error": "We have no test on magnets, and in our tests on 54 other crystals with direct gaps over 1.2 eV, it missed the refractive index measured below the gap by 3% on average."}, "notes": ["Spin–orbit coupling, which is left out, splits a partly filled f shell, and may change the gap and this spectrum markedly.", "The onsets share the error of HSE06's gap. We have no test on such magnets, and in our tests on four magnetic dioxides of actinides HSE06 missed the measured gap by 0.3 eV on average.", "Coordinates of k are in the reciprocal axes of the conventional cell.", "The remaining notes are on the crystal's structure and ground state.", "A partly filled 5f shell has several states in r²SCAN, and a calculation can end in one that is up to 0.1 eV per atom above the lowest, with another gap and another ranking of the magnetic orders.", "r²SCAN puts the filled 5f levels of plutonium too high and the empty ones too low, so the real gap may be much wider than r²SCAN's, as it was by 1.5 to 2 eV in our tests of three dioxides.", "With spin–orbit coupling a gap in r²SCAN+rVV10 is usually too narrow, so it needn't be nearer the real one than the gap without.", "r²SCAN+rVV10 can choose the wrong magnetic order, or give one to a crystal that really has none."], "caution": "Some of these results are doubtful; see the notes after them.", "values": {"refractive_index_at_long_wavelengths": 1.55, "electronic_permittivity": 2.39, "refractive_index_at_589_nm": 1.56, "birefringence_at_long_wavelengths": 0.005, "birefringence_at_589_nm": 0.006, "abbe_number": 57, "onset_of_direct_absorption_at_1_per_μm_eV": 6.23, "onset_above_band_gap_eV": 2.46, "onset_of_direct_absorption_at_10_per_μm_eV": 6.37, "direct_absorption_at_589_nm_per_μm": 0, "efficiency_of_an_ideal_solar_cell_0.5_μm_thick_by_direct_absorption_percent": 0.0}, "structure": {"cell": {"a": 7.789, "c": 20.241}, "sites": [["Cs", "3a", 0, 0, 0], ["K", "3a", 0, 0, 0.2069], ["K", "3a", 0, 0, 0.7271], ["Pu", "3a", 0, 0, 0.5224], ["Cl", "9b", 0.0446, 0.3551, 0.119], ["Cl", "9b", 0.0898, 0.7099, 0.2763]], "relaxed_in": "r²SCAN+rVV10", "starting_structure": "a calculated one from the Alexandria database"}, "ground_state": {"method": "r²SCAN+rVV10", "program": "dft", "energy_above_hull_meV_per_atom": 65, "magnetic_order": "ferromagnetic", "kind_of_order_is_decided_in_this_method": false}, "notes_on_the_results": {"notes": ["Every transition is moved up by 2.63 eV, which makes the least direct gap 3.77 eV, as in HSE06. That is also its band gap.", "The transition across r²SCAN+rVV10's least direct gap, at the zone-boundary point k = (0, 0.5, 1), is forbidden or nearly so: its Kane energy 2|p|²/m is under 0.01 eV. No transition at that point up to 3.0 eV higher has a mean Kane energy of 1 eV.", "Direct absorption that is under 1 per μm, but can still matter in a thick piece, begins at the least direct gap of 3.77 eV.", "The polarisations' onsets lie close together: their spread, from where one reaches 1 per μm to where all do, is 0.03 eV.", "Up to 11 eV, the mean ε₂, smoothed by 0.1 eV, has peaks of 0.94 at 6.5 eV, 0.80 at 8.2 eV, 2.6 at 9.4 eV and 2.7 at 10.3 eV.", "The shift exceeds the gap that it corrects, so the strength of the absorption near the edge is uncertain. Where that absorption is strong, the index is uncertain too, even at long wavelengths. In a magnet one shift for all transitions is crude, and those within an ion's own shell, which colour many such crystals, are missing. Its magnetic order, with its orbitals, has less symmetry than the given structure, and so adds to any difference between polarisations. Domains, or warmth, would average that part out. With Pu, spin–orbit coupling could lower the edge by anything from almost nothing to about 1.2 eV, and no value from this spectrum is corrected for that. If p, d or f levels of Pu form a band edge, spin–orbit coupling mixes them, which can brighten a weak or forbidden transition, though not one that parity forbids. r²SCAN+rVV10 misplaces the f levels of Pu, so the transitions from or to them are unreliable.", "The remaining notes are on the crystal's structure and ground state.", "The ground state's moments on plutonium are the spins alone, without the orbital moments that spin–orbit coupling brings. The real moments on plutonium, and their order, may be quite different, or they may vanish.", "The magnetic order is undecided, since the lowest states are too close to rank with confidence.", "A distortion to a lower symmetry strains the crystal by up to 0.5% and shifts atoms by up to 0.05 Å, which is averaged out in the structure that is given."]}, "run_times": {"this_property": ["HSE06 single point with band energies, 2 runs (10 atoms, 3×3×3 k-mesh, bands at 8 k-points, spin-polarised): 5.5 to 10 min each on 16 vCPUs.", "PBEsol+U single point, 2 runs (10 atoms, 8 k-points, spin-polarised): 20 to 45 s each on 4 vCPUs (Intel Xeon).", "PBEsol+U search for the lowest filling of the orbitals (10 atoms, 8 k-points, spin-polarised, light settings): 53 s on 4 vCPUs (Intel Xeon).", "r²SCAN+rVV10 single point with independent-particle optics, 2 runs (10 atoms, 5×5×5 k-mesh, spin-polarised): 2.3 min (1 k-point for the optics, 30 empty bands) and 6.9 min (73 empty bands, k·p interpolation between the k-points) on 16 vCPUs (AMD EPYC).", "Together these used 6.8 vCPU-hours."]}}